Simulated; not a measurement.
{"formula": "Nd10S19", "space_group": "P4_2/n", "property": "self-trapping of a carrier as a small polaron", "of": {"carrier": "electron"}, "method": {"name": "r²SCAN supercell at one k-point, searched from several distortions in PBEsol, with the carrier's self-interaction avoided by taking its energy from an orbital of the distorted, neutral cell and its forces from a run with a twentieth of it", "program": "VASP 6.6.1, with our DFT code for the permittivities", "known_error": "In 34 cases in oxides and halides, of which only three were free holes, it agreed with measurement on whether a carrier traps itself."}, "notes": ["A starting distortion around a single atom was calculated for Nd, and for no other element. The 4f shell of Nd is frozen, so the electron can't go into it here. If it does in the real crystal, it is trapped more deeply.", "Only a few of the crystal's bonds and sites were distorted, so a trap elsewhere isn't ruled out.", "The remaining notes are on the crystal's structure and ground state.", "Nd is calculated as trivalent, with its 4f electrons held in the core, so their moment and levels are left out. Its PAW file is pslibrary's, regenerated with an added f projector that was set by agreement with VASP."], "structure": {"origin_choice": 2, "cell": {"a": 8.967, "c": 16.221}, "sites": [["Nd", "4e", 0.75, 0.25, 0.1142], ["Nd", "8g", 0.0408, 0.1517, 0.3774], ["Nd", "8g", 0.0557, 0.1455, 0.8973], ["S", "2a", 0.25, 0.25, 0.25], ["S", "4e", 0.75, 0.25, 0.4342], ["S", "8g", 0.0298, 0.6978, 0.2509], ["S", "8g", 0.049, 0.1517, 0.0737], ["S", "8g", 0.0532, 0.1482, 0.5619], ["S", "8g", 0.0779, 0.612, 0.7501]], "relaxed_in": "r²SCAN", "starting_structure": "a calculated one from the Materials Project"}, "values": {"trapping_energy_eV": 0.0}, "ground_state": {"method": "r²SCAN", "program": "our DFT code", "energy_above_hull_meV_per_atom": 0, "magnetic_order_without_4f_moments": "none"}, "notes_on_the_results": {"notes": ["The supercell has 116 atoms, and its images lie 12.7 Å apart. In that cell, at one mean-value k-point, away from Γ, VASP relaxed four starting distortions with PBEsol, in which none bound the electron, and then the likeliest of them with r²SCAN. In r²SCAN, at that k-point, the undistorted cell's lowest empty orbital is 85% on Nd and 15% on S, counting only what lies within spheres about the atoms, which would miss much of it if it is s-like.", "No self-trapped electron was found. From the likeliest starting structure it spread too far to count as localised in both functionals, even when the forces that it exerts on the atoms were artificially increased. So the trapping energy is given as 0. A large polaron, wider than the cell, isn't ruled out.", "The remaining notes are on the crystal's structure and ground state.", "At its size, the gap in r²SCAN is typically 20 to 40% too narrow, by our tests, and can be under half the real one."]}, "run_times": {"this_property": ["Our DFT code, r²SCAN single point (58 atoms, 8 k-points): 35 s on 4 vCPUs (AMD EPYC).", "Our DFT code, r²SCAN DFPT Γ-point phonons, permittivity and Born charges with their ground state (58 atoms, 36 k-points, 144-point k-mesh for the field's response in a reduced basis): 18 min on one H100 GPU.", "pydefect, finite-size charge corrections: 3 s on 4 vCPUs (AMD EPYC)."]}}